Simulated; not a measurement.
{"material": "amorphous Sn₆₃In₁₉Al₁₈ oxide", "family": "amorphous oxide semiconductors", "design": {"base": "Sn", "second": "Al", "second_percent": 18, "third": "In", "third_percent": 19, "fourth": null, "fourth_percent": 0}, "nominal_atomic_percent": {"Al": 6.39, "In": 6.75, "O": 64.48, "Sn": 22.38}, "method": "One cell of this glass, which learned potentials quenched from the melt and DFT then relaxed. One cell's values scatter about the glass's. Springs kept the hot anions from pairing. So fast a quench leaves more disorder than a real glass has, and the composition may really crystallise or unmix. VASP then calculated the cells in r²SCAN+rVV10 at one k-point, without spin. A cell counts as relaxed if no force is over 0.15 eV/Å. A learned potential proposes how the ions follow a strain or a field, and directions in which it slides are pinned. That can leave one cell's modulus a fifth too high. The moduli are Voigt's averages, an upper bound. Neighbours are counted within 1.32 times the cation's usual distance to its three nearest anions, and their means are over the cations. The mean bond length averages each kind of bond's median. The formation energy is from the elements' crystals and molecules, whose runs had their own cutoff and k-meshes, with no correction. The electrons' responses are plain r²SCAN's. ε∞ is from our DFT code, by perturbation theory on a 3×3×3 mesh, with the cells as VASP had relaxed them. The ions' part of κ is VASP's, with Born charges from a finite field at one k-point. The spectrum is VASP's, of independent electrons on a 3×3×3 mesh, with the empty bands raised by HSE06's shift. Tauc's line is fitted where α is 30,000 to 200,000 per cm, and no gap is given where it ends well below the cells' lowest transitions. The index is at 633 nm, from our DFT code's ε∞, with that spectrum's dispersion.", "check_against_measurements": {"summary": "Against measurements on dense films and bulk glasses of oxides and oxynitrides, this method's mean error, and its root-mean-square error in a change, were: density 1% low and 5% (45 cases); Young's modulus 18% low and 21% (29 cases); index 1% high and 3% (34 cases); dielectric constant κ 3% low and 37% (76 cases); Tauc gap 13% low and 23% (31 cases, and 1 with no value). Over amorphous materials of all sorts, they were 1% high and 2% for 50 bond lengths, and 1% high and 13% for 53 coordination numbers. No formation energy or thermal conductivity was compared. Those cases had ε∞ from VASP's finite field at one k-point, so the index and κ with our DFT code's ε∞ haven't been compared with measurements.", "properties": {"density": {"bar": "met", "least_change_taken_as_resolved": "12%"}, "Young's modulus": {"bar": "missed, with an error in a change of 21% (23% among films), against a bar of 11% and 64% for predicting no change", "least_change_taken_as_resolved": "26%"}, "refractive index": {"bar": "missed, with an error in a change of 4.1% among films, against a bar of 3.5% and 19% for predicting no change", "least_change_taken_as_resolved": "7%"}, "dielectric constant κ": {"bar": "missed, with an error in a change of 37% (45% among films), against a bar of 15% and 90% for predicting no change", "least_change_taken_as_resolved": "57%"}, "mean bond length": {"bar": "missed, with an error in a change of 2.7% among films, against a bar of 2% and 22% for predicting no change", "least_change_taken_as_resolved": "4%"}, "mean coordination number": {"bar": "missed, with an error in a change of 13% (15% among films), against a bar of 10% and 69% for predicting no change", "least_change_taken_as_resolved": "17%"}}}, "atoms_in_the_cell": {"Al": 7, "In": 7, "O": 67, "Sn": 23}, "density_g_per_cm3": 6.262, "youngs_modulus_gpa": 142.366, "mean_coordination": 5.649, "mean_bond_length_angstrom": 2.051, "formation_energy_ev_per_atom": -2.005, "static_dielectric_constant": 14.143, "refractive_index": 2.088, "bulk_modulus_gpa": 117.721, "shear_modulus_gpa": 54.822, "electronic_dielectric_constant": 4.16, "hse06_gap_between_levels_at_gamma_ev": 2.355, "failures": [], "structure_from_the_learned_potential": {"cubic_cell_side_angstrom": 10.848, "positions_angstrom": {"Al": [[2.041, 7.559, 3.788], [10.676, 1.533, 7.85], [1.966, 8.051, 0.986], [0.638, 5.02, 4.719], [2.078, 10.789, 6.377], [7.848, 1.739, 6.766], [8.368, 10.492, 9.067]], "In": [[2.939, 1.955, 9.585], [8.253, 4.027, 2.881], [0.596, 5.42, 1.469], [8.34, 1.045, 1.367], [7.27, 8.311, 6.893], [0.629, 0.164, 10.794], [5.466, 1.903, 3.784]], "O": [[1.894, 3.891, 2.416], [10.399, 5.297, 3.335], [4.792, 2.879, 9.858], [4.813, 10.528, 1.142], [1.175, 1.188, 3.564], [8.566, 7.304, 2.283], [1.144, 1.031, 8.938], [5.485, 9.39, 6.149], [0.642, 1.042, 6.368], [9.526, 2.457, 3.031], [1.015, 3.433, 5.334], [2.258, 6.591, 2.211], [8.368, 8.49, 5.044], [6.161, 8.865, 3.449], [7.223, 4.449, 7.065], [8.323, 9.885, 2.05], [0.75, 8.976, 8.265], [4.601, 8.46, 9.532], [3.203, 9.669, 7.267], [2.545, 6.984, 10.343], [7.352, 0.223, 10.486], [4.557, 7.716, 1.67], [2.166, 5.876, 4.603], [8.946, 1.058, 8.066], [10.226, 5.71, 5.756], [0.237, 5.985, 8.372], [8.857, 9.253, 7.846], [10.828, 10.131, 1.729], [6.946, 5.234, 1.698], [7.381, 2.86, 1.159], [2.135, 9.475, 10.721], [9.732, 0.008, 4.436], [3.452, 1.206, 6.432], [4.55, 2.686, 2.017], [5.119, 5.81, 3.738], [0.256, 7.96, 3.873], [6.592, 10.012, 8.423], [0.292, 7.49, 0.942], [6.239, 2.064, 7.56], [6.371, 4.891, 10.001], [9.984, 1.75, 0.111], [3.61, 3.188, 4.23], [8.605, 6.721, 7.552], [3.657, 8.07, 4.357], [7.007, 0.839, 3.073], [6.694, 3.432, 4.35], [9.533, 4.705, 0.881], [10.572, 3.276, 8.159], [2.18, 1.496, 0.639], [1.224, 4.393, 10.455], [4.282, 5.118, 1.034], [2.266, 9.049, 2.531], [9.108, 2.767, 6.016], [9.711, 9.913, 10.203], [4.631, 4.2, 6.504], [4.28, 0.382, 9.049], [2.497, 3.543, 8.033], [2.784, 7.089, 7.547], [9.07, 7.401, 10.24], [3.88, 0.492, 3.544], [8.779, 4.566, 9.313], [1.721, 9.68, 5.126], [6.601, 7.303, 0.274], [7.695, 5.854, 4.237], [5.753, 6.803, 6.441], [4.181, 5.438, 9.053], [7.083, 0.474, 5.76]], "Sn": [[9.384, 6.948, 4.195], [6.426, 7.074, 2.472], [4.681, 6.71, 10.622], [2.911, 3.139, 6.105], [2.682, 1.971, 2.497], [2.584, 8.68, 8.942], [4.079, 7.957, 6.262], [5.257, 0.246, 7.227], [7.776, 10.166, 4.057], [10.456, 1.933, 4.708], [10.252, 3.517, 10.178], [5.653, 3.651, 0.678], [2.132, 5.44, 8.852], [5.557, 10.185, 10.247], [9.506, 8.678, 0.989], [4.306, 9.486, 2.762], [8.019, 5.799, 10.781], [9.318, 4.81, 7.354], [6.176, 5.078, 5.378], [10.062, 7.797, 8.496], [3.449, 5.045, 2.962], [0.583, 10.044, 3.591], [5.59, 3.986, 8.319]]}}, "structure_relaxed_by_dft": {"cubic_cell_side_angstrom": 10.834, "positions_angstrom": {"Al": [[2.032, 7.554, 3.796], [10.659, 1.536, 7.837], [1.973, 8.036, 0.992], [0.632, 5.023, 4.731], [2.066, 10.77, 6.381], [7.823, 1.757, 6.747], [8.36, 10.482, 9.044]], "In": [[2.935, 1.958, 9.572], [8.248, 4.019, 2.876], [0.601, 5.41, 1.473], [8.336, 1.04, 1.349], [7.258, 8.304, 6.885], [0.631, 0.164, 10.782], [5.472, 1.881, 3.815]], "O": [[1.896, 3.881, 2.403], [10.388, 5.29, 3.341], [4.79, 2.869, 9.843], [4.803, 10.502, 1.141], [1.185, 1.183, 3.561], [8.556, 7.286, 2.284], [1.148, 1.024, 8.917], [5.471, 9.387, 6.127], [0.632, 1.036, 6.355], [9.537, 2.46, 3.007], [1.01, 3.431, 5.32], [2.255, 6.584, 2.222], [8.353, 8.484, 5.039], [6.156, 8.852, 3.45], [7.215, 4.434, 7.055], [8.289, 9.855, 2.029], [0.758, 8.958, 8.253], [4.602, 8.437, 9.509], [3.195, 9.659, 7.265], [2.543, 6.97, 10.34], [7.34, 0.224, 10.46], [4.545, 7.704, 1.665], [2.163, 5.872, 4.612], [8.925, 1.067, 8.043], [10.204, 5.714, 5.762], [0.235, 5.985, 8.376], [8.862, 9.256, 7.813], [10.801, 10.121, 1.728], [6.936, 5.226, 1.702], [7.396, 2.867, 1.121], [2.134, 9.46, 10.714], [9.709, 0.006, 4.418], [3.437, 1.206, 6.423], [4.569, 2.658, 2.022], [5.114, 5.808, 3.737], [0.246, 7.951, 3.868], [6.589, 9.992, 8.4], [0.295, 7.479, 0.946], [6.22, 2.065, 7.56], [6.356, 4.898, 9.988], [9.973, 1.744, 0.092], [3.614, 3.191, 4.223], [8.576, 6.711, 7.56], [3.656, 8.056, 4.35], [7.015, 0.855, 3.05], [6.689, 3.433, 4.34], [9.53, 4.706, 0.883], [10.563, 3.28, 8.14], [2.187, 1.487, 0.639], [1.234, 4.38, 10.441], [4.28, 5.102, 1.04], [2.256, 9.039, 2.534], [9.094, 2.768, 5.996], [9.697, 9.893, 10.182], [4.622, 4.197, 6.493], [4.273, 0.374, 9.042], [2.491, 3.541, 8.019], [2.77, 7.072, 7.534], [9.058, 7.386, 10.228], [3.881, 0.483, 3.553], [8.752, 4.542, 9.305], [1.713, 9.653, 5.13], [6.597, 7.304, 0.276], [7.681, 5.855, 4.241], [5.74, 6.795, 6.444], [4.175, 5.431, 9.037], [7.037, 0.512, 5.724]], "Sn": [[9.366, 6.941, 4.194], [6.418, 7.064, 2.476], [4.681, 6.692, 10.609], [2.903, 3.138, 6.094], [2.693, 1.967, 2.493], [2.585, 8.666, 8.937], [4.068, 7.949, 6.257], [5.244, 0.249, 7.216], [7.759, 10.154, 4.037], [10.439, 1.929, 4.692], [10.244, 3.517, 10.163], [5.65, 3.635, 0.68], [2.13, 5.436, 8.844], [5.552, 10.157, 10.233], [9.495, 8.661, 0.99], [4.3, 9.468, 2.768], [8.01, 5.785, 10.773], [9.297, 4.806, 7.351], [6.167, 5.074, 5.372], [10.044, 7.795, 8.488], [3.447, 5.042, 2.959], [0.584, 10.03, 3.587], [5.581, 3.983, 8.309]]}}, "run_times": ["r²SCAN response to a field in our DFT code, 4 runs (96 to 104 atoms): 25 to 34 s each on one H100."]}